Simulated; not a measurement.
{"formula": "Rb2SiCl5F", "space_group": "I4mm", "property": "orbital make-up of the electronic states", "method": {"name": "r²SCAN+rVV10, with Löwdin's projections of the states", "program": "our DFT code", "known_error": "In our tests on 61 crystals, our DFT code and VASP agreed within 0.05 eV on a centre and 1 point on a share nine times in ten, but another choice of orbitals often changes a share by 10 to 60% of itself, and typically moves a centre by 0.1 eV, or by 0.3 for an early metal's d and 0.7 for a metal's p."}, "notes": ["Our DFT code projects the states on free atoms' orbitals, made orthogonal by Löwdin's method, and our own script averages over energy, so counts and shares are approximate.", "A shell's centre is the mean energy of the middle 80% of its filled states, over all its element's atoms, and its marks are the means around their 10% and 90% points. Its count includes its share of the bonds, so a formally empty shell has one too.", "What a shell has below the lowest energy that is counted, as in the 2s bands of N, O and F, is left out, so its count can be short.", "Energies are from the valence-band top, and states are counted down to −12 eV, or −17 for Rb 4p. A shell may have gaps between its marks, so its centre is a mean and needn't be a level. Weight in a distant band can pull a mark far out, and the centre too.", "The shares of the highest filled and the lowest empty state are means over any states that are degenerate with them. Those within 0.3 eV can differ, since a flatter band nearby can outweigh that state.", "These states are calculated without spin–orbit coupling, which would split Rb 4p.", "The remaining notes are on the crystal's structure and ground state.", "The gap of a halide in r²SCAN+rVV10 is typically 25 to 35% too narrow, by our tests."], "caution": "Some of these results are doubtful; see the notes after them.", "structure": {"cell": {"a": 6.874, "c": 9.479}, "sites": [["Rb", "4b", 0, 0.5, 0], ["Si", "2a", 0, 0, 0.2476], ["Cl", "2a", 0, 0, 0.4815], ["Cl", "8c", 0.2304, 0.2304, 0.2486], ["F", "2a", 0, 0, 0.0736]], "relaxed_in": "r²SCAN+rVV10", "starting_structure": "a calculated one from the Alexandria database"}, "values": {"filled_shells": {"Rb 4p": {"electrons_per_atom": 6.0, "centre_eV": -8.59, "lower_mark_eV": -8.7, "upper_mark_eV": -8.5}, "Si 3p": {"electrons_per_atom": 1.1, "centre_eV": -4.28, "lower_mark_eV": -4.9, "upper_mark_eV": -2.6}, "Cl 3p": {"electrons_per_atom": 5.5, "centre_eV": -1.59, "lower_mark_eV": -4.0, "upper_mark_eV": -0.4}, "F 2p": {"electrons_per_atom": 5.6, "centre_eV": -4.17, "lower_mark_eV": -6.4, "upper_mark_eV": -1.9}}, "shares_within_0.3_eV_of_the_valence_band_top_percent": {"Cl 3p": 99, "the rest": 1}, "shares_within_0.3_eV_of_the_conduction_band_bottom_percent": {"Cl 3p": 34, "F 2p": 2, "Si 3p": 2, "the rest": 62}, "shares_of_the_highest_filled_state_percent": {"Cl 3p": 100}, "shares_of_the_lowest_empty_state_percent": {"Cl 3p": 32, "F 2p": 2, "Si 3p": 2, "the rest": 63}}, "ground_state": {"method": "r²SCAN+rVV10", "program": "our DFT code", "energy_above_hull_meV_per_atom": 12, "magnetic_order": "none"}, "notes_on_the_results": {"notes": ["The highest energy at which Rb 4p holds most of the states is −8.52 eV, and the next band begins 1.15 eV above that.", "The rest of the states lies in shells that aren't named, such as most elements' outer s, or in no orbital, as between the atoms. At the conduction-band bottom it is so large that the named shells are a poor description. Most metals' empty p shells aren't projected on, so their neighbours' counts and shares take in part of that weight."]}, "run_times": {"this_property": ["Our DFT code, r²SCAN+rVV10 single point with density of states (9 atoms, 5×5×5 k-mesh, 12×12×12 k-mesh for the density of states): 27 s on 16 vCPUs (Intel Xeon)."]}}